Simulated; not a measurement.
{"series": "GaN with 2 X on cation sites and 1 Nb on cation sites, in a cell of 48 formula units, stress-free", "what_changes": "the element X", "about": "These values are gathered from the members' own records, and the series may have further members that aren't given here. A pair of members is compared in the methods that have both. The methods disagree on it if two put it in opposite orders, each by more than any stated margin, and it's otherwise too close to tell if one is within that margin. Signs are counted likewise. A percentage is null where the mean size is within the margin. Agreement between methods doesn't show that they're right.", "quantities": [{"quantity": "the rock salt phase's energy over the wurtzite phase's, in meV per formula unit", "methods_and_checks": ["DFT, from structures that the learned potential PET-MAD proposed. Each semilocal functional has its own relaxations, and any other method is a single point on those of r²SCAN+rVV10. Rock salt's cations are always quasi-random. The nearest checks against measurements follow, for r²SCAN+rVV10. The dopant's share past which rock salt is lower than wurtzite, against where it first appears in films: 33% off on 4 values (mark 25%). This missed our marks. It's 49% against 35 to 40% in AlScN, 37% against 58% in ZnMgO, and 19% against 30% in AlCrN."], "members": [{"member": "Mg", "r²SCAN+rVV10": 793.4, "r²SCAN": 848.7, "PBEsol": 761.7, "LDA": 776.6, "HSE06": 856.3}, {"member": "Ca", "r²SCAN+rVV10": 768.8, "r²SCAN": 824.4, "PBEsol": 734.6, "LDA": 747.7, "HSE06": 835.6}, {"member": "Zn", "r²SCAN+rVV10": 832.6, "r²SCAN": 888.1, "PBEsol": 802.4, "LDA": 820.1, "HSE06": 895.0}], "agreement": {"margin": 2.0, "all methods": {"on_each_member's_sign": {"agree": 3, "disagree": 0}, "on_each_pair's_order": {"agree": 3, "disagree": 0}}, "r²SCAN against r²SCAN+rVV10": {"on_each_member's_sign": {"agree": 3, "disagree": 0}, "on_each_pair's_order": {"agree": 3, "disagree": 0}, "mean_difference": 55.5, "mean_absolute_difference_as_percent_of_the_mean_size": 6.9, "mean_absolute_difference_in_changes_between_members_as_percent_of_their_mean_size": 0.5}, "PBEsol against r²SCAN+rVV10": {"on_each_member's_sign": {"agree": 3, "disagree": 0}, "on_each_pair's_order": {"agree": 3, "disagree": 0}, "mean_difference": -32.0, "mean_absolute_difference_as_percent_of_the_mean_size": 4.0, "mean_absolute_difference_in_changes_between_members_as_percent_of_their_mean_size": 6.3}, "LDA against r²SCAN+rVV10": {"on_each_member's_sign": {"agree": 3, "disagree": 0}, "on_each_pair's_order": {"agree": 3, "disagree": 0}, "mean_difference": -16.8, "mean_absolute_difference_as_percent_of_the_mean_size": 2.1, "mean_absolute_difference_in_changes_between_members_as_percent_of_their_mean_size": 13.5}, "HSE06 against r²SCAN+rVV10": {"on_each_member's_sign": {"agree": 3, "disagree": 0}, "on_each_pair's_order": {"agree": 3, "disagree": 0}, "mean_difference": 64.0, "mean_absolute_difference_as_percent_of_the_mean_size": 8.0, "mean_absolute_difference_in_changes_between_members_as_percent_of_their_mean_size": 6.9}}}, {"quantity": "the wurtzite phase's gap, in eV", "methods_and_checks": ["DFT, from structures that the learned potential PET-MAD proposed. Each semilocal functional has its own relaxations, and any other method is a single point on those of r²SCAN+rVV10. The gap counts a defect's level. The nearest checks against measurements follow. The HSE06 gap, against AlScN, AlBN, AlYN and ZnMgO films: 12% off on 13 values (mark 10%); the changes are 39% off; 7 of 8 go the right way. This missed our marks."], "members": [{"member": "Mg", "r²SCAN+rVV10": 2.33, "r²SCAN": 2.32, "PBEsol": 1.85, "LDA": 2.07, "HSE06": 3.21}, {"member": "Ca", "r²SCAN+rVV10": 2.18, "r²SCAN": 2.17, "PBEsol": 1.71, "LDA": 1.93, "HSE06": 3.11}, {"member": "Zn", "r²SCAN+rVV10": 2.14, "r²SCAN": 2.14, "PBEsol": 1.68, "LDA": 1.9, "HSE06": 3.05}], "agreement": {"margin": 0.03, "all methods": {"on_each_member's_sign": {"agree": 3, "disagree": 0}, "on_each_pair's_order": {"agree": 2, "disagree": 0, "too_close_to_tell": 1}}, "r²SCAN against r²SCAN+rVV10": {"on_each_member's_sign": {"agree": 3, "disagree": 0}, "on_each_pair's_order": {"agree": 2, "disagree": 0, "too_close_to_tell": 1}, "mean_difference": -0.00667, "mean_absolute_difference_as_percent_of_the_mean_size": 0.3, "mean_absolute_difference_in_changes_between_members_as_percent_of_their_mean_size": 5.3}, "PBEsol against r²SCAN+rVV10": {"on_each_member's_sign": {"agree": 3, "disagree": 0}, "on_each_pair's_order": {"agree": 2, "disagree": 0, "too_close_to_tell": 1}, "mean_difference": -0.47, "mean_absolute_difference_as_percent_of_the_mean_size": 21.2, "mean_absolute_difference_in_changes_between_members_as_percent_of_their_mean_size": 10.5}, "LDA against r²SCAN+rVV10": {"on_each_member's_sign": {"agree": 3, "disagree": 0}, "on_each_pair's_order": {"agree": 2, "disagree": 0, "too_close_to_tell": 1}, "mean_difference": -0.25, "mean_absolute_difference_as_percent_of_the_mean_size": 11.3, "mean_absolute_difference_in_changes_between_members_as_percent_of_their_mean_size": 10.5}, "HSE06 against r²SCAN+rVV10": {"on_each_member's_sign": {"agree": 3, "disagree": 0}, "on_each_pair's_order": {"agree": 3, "disagree": 0}, "mean_difference": 0.907, "mean_absolute_difference_as_percent_of_the_mean_size": 40.9, "mean_absolute_difference_in_changes_between_members_as_percent_of_their_mean_size": 26.3}}}, {"quantity": "the barrier to uniform reversal by the layered hexagonal structure, in meV per formula unit", "methods_and_checks": ["DFT, from structures that the learned potential PET-MAD proposed. Each semilocal functional has its own relaxations, and any other method is a single point on those of r²SCAN+rVV10. A barrier is its top over the starting state, so it leaves out the larger climb from any lower structure on the way. Barriers have no measured values. The nearest checks against measurements follow, for r²SCAN+rVV10. The steepest slope of a uniform reversal's energy against its polarisation, in stress-free cells, against alloy films' coercive fields: 4.0 times as large on 9 values (mark 50%). This missed our marks. In clamped AlScN it's 6 times. Films switch by nuclei and moving walls. That slope's relative changes, against those of coercive fields: the changes are 39% off; 12 of 14 go the right way. This met our marks."], "members": [{"member": "Mg", "r²SCAN+rVV10": 431.0, "r²SCAN": 437.3, "PBEsol": 409.9, "LDA": 425.3, "HSE06": 432.2}, {"member": "Ca", "r²SCAN+rVV10": 424.0, "r²SCAN": 431.2, "PBEsol": 401.1, "LDA": 415.2, "HSE06": 427.4}, {"member": "Zn", "r²SCAN+rVV10": 442.1, "r²SCAN": 447.6, "PBEsol": 420.4, "LDA": 437.2, "HSE06": 442.2}], "agreement": {"margin": 2.0, "all methods": {"on_each_member's_sign": {"agree": 3, "disagree": 0}, "on_each_pair's_order": {"agree": 3, "disagree": 0}}, "r²SCAN against r²SCAN+rVV10": {"on_each_member's_sign": {"agree": 3, "disagree": 0}, "on_each_pair's_order": {"agree": 3, "disagree": 0}, "mean_difference": 6.33, "mean_absolute_difference_as_percent_of_the_mean_size": 1.5, "mean_absolute_difference_in_changes_between_members_as_percent_of_their_mean_size": 9.4}, "PBEsol against r²SCAN+rVV10": {"on_each_member's_sign": {"agree": 3, "disagree": 0}, "on_each_pair's_order": {"agree": 3, "disagree": 0}, "mean_difference": -21.9, "mean_absolute_difference_as_percent_of_the_mean_size": 5.1, "mean_absolute_difference_in_changes_between_members_as_percent_of_their_mean_size": 9.9}, "LDA against r²SCAN+rVV10": {"on_each_member's_sign": {"agree": 3, "disagree": 0}, "on_each_pair's_order": {"agree": 3, "disagree": 0}, "mean_difference": -6.47, "mean_absolute_difference_as_percent_of_the_mean_size": 1.5, "mean_absolute_difference_in_changes_between_members_as_percent_of_their_mean_size": 21.5}, "HSE06 against r²SCAN+rVV10": {"on_each_member's_sign": {"agree": 3, "disagree": 0}, "on_each_pair's_order": {"agree": 3, "disagree": 0}, "mean_difference": 1.57, "mean_absolute_difference_as_percent_of_the_mean_size": 0.4, "mean_absolute_difference_in_changes_between_members_as_percent_of_their_mean_size": 18.2}}}, {"quantity": "the barrier on the lowest free path found, in meV per formula unit", "methods_and_checks": ["DFT, from structures that the learned potential PET-MAD proposed. Each semilocal functional has its own relaxations, and any other method is a single point on those of r²SCAN+rVV10. A barrier is its top over the starting state, so it leaves out the larger climb from any lower structure on the way. On a free path the rows of atoms needn't reverse in step, so its barrier depends on the cell's size. The main method is r²SCAN+rVV10. The other methods have only the saddle that is highest in the main one. Barriers have no measured values. The nearest checks against measurements follow, for r²SCAN+rVV10. The steepest slope of a uniform reversal's energy against its polarisation, in stress-free cells, against alloy films' coercive fields: 4.0 times as large on 9 values (mark 50%). This missed our marks. In clamped AlScN it's 6 times. Films switch by nuclei and moving walls. That slope's relative changes, against those of coercive fields: the changes are 39% off; 12 of 14 go the right way. This met our marks."], "members": [{"member": "Mg", "r²SCAN+rVV10": 115.2, "r²SCAN": 109.7, "PBEsol": 107.7, "LDA": 114.8, "HSE06": 106.5}, {"member": "Ca", "r²SCAN+rVV10": 110.0, "r²SCAN": 103.9, "PBEsol": 102.5, "LDA": 110.0, "HSE06": 100.1}, {"member": "Zn", "r²SCAN+rVV10": 116.6, "r²SCAN": 110.3, "PBEsol": 109.2, "LDA": 117.1, "HSE06": 106.6}], "agreement": {"margin": 2.0, "all methods": {"on_each_member's_sign": {"agree": 3, "disagree": 0}, "on_each_pair's_order": {"agree": 2, "disagree": 0, "too_close_to_tell": 1}}, "r²SCAN against r²SCAN+rVV10": {"on_each_member's_sign": {"agree": 3, "disagree": 0}, "on_each_pair's_order": {"agree": 2, "disagree": 0, "too_close_to_tell": 1}, "mean_difference": -5.97, "mean_absolute_difference_as_percent_of_the_mean_size": 5.2, "mean_absolute_difference_in_changes_between_members_as_percent_of_their_mean_size": 12.1}, "PBEsol against r²SCAN+rVV10": {"on_each_member's_sign": {"agree": 3, "disagree": 0}, "on_each_pair's_order": {"agree": 2, "disagree": 0, "too_close_to_tell": 1}, "mean_difference": -7.47, "mean_absolute_difference_as_percent_of_the_mean_size": 6.6, "mean_absolute_difference_in_changes_between_members_as_percent_of_their_mean_size": 1.5}, "LDA against r²SCAN+rVV10": {"on_each_member's_sign": {"agree": 3, "disagree": 0}, "on_each_pair's_order": {"agree": 2, "disagree": 0, "too_close_to_tell": 1}, "mean_difference": 0.0333, "mean_absolute_difference_as_percent_of_the_mean_size": 0.3, "mean_absolute_difference_in_changes_between_members_as_percent_of_their_mean_size": 13.6}, "HSE06 against r²SCAN+rVV10": {"on_each_member's_sign": {"agree": 3, "disagree": 0}, "on_each_pair's_order": {"agree": 2, "disagree": 0, "too_close_to_tell": 1}, "mean_difference": -9.53, "mean_absolute_difference_as_percent_of_the_mean_size": 8.4, "mean_absolute_difference_in_changes_between_members_as_percent_of_their_mean_size": 19.7}}}, {"quantity": "the polarisation that reverses by the layered hexagonal structure, in μC/cm²", "methods_and_checks": ["DFT, from structures that the learned potential PET-MAD proposed. Each semilocal functional has its own relaxations, and any other method is a single point on those of r²SCAN+rVV10. The nearest checks against measurements follow, for r²SCAN+rVV10. The polarisation, against the remanent one of AlScN, AlBN, AlYN, AlGdN, GaScN and ZnMgO films: 7% off on 15 values (mark 10%); the changes are 37% off; 6 of 6 go the right way. This met our marks."], "members": [{"member": "Mg", "r²SCAN+rVV10": 132.5, "r²SCAN": 131.9, "PBEsol": 132.1, "LDA": 134.8}, {"member": "Ca", "r²SCAN+rVV10": 130.9, "r²SCAN": 130.3, "PBEsol": 130.6, "LDA": 133.2}, {"member": "Zn", "r²SCAN+rVV10": 133.1, "r²SCAN": 132.4, "PBEsol": 132.7, "LDA": 135.5}], "agreement": {"margin": 0.3, "all methods": {"on_each_member's_sign": {"agree": 3, "disagree": 0}, "on_each_pair's_order": {"agree": 3, "disagree": 0}}, "r²SCAN against r²SCAN+rVV10": {"on_each_member's_sign": {"agree": 3, "disagree": 0}, "on_each_pair's_order": {"agree": 3, "disagree": 0}, "mean_difference": -0.633, "mean_absolute_difference_as_percent_of_the_mean_size": 0.5, "mean_absolute_difference_in_changes_between_members_as_percent_of_their_mean_size": 4.5}, "PBEsol against r²SCAN+rVV10": {"on_each_member's_sign": {"agree": 3, "disagree": 0}, "on_each_pair's_order": {"agree": 3, "disagree": 0}, "mean_difference": -0.367, "mean_absolute_difference_as_percent_of_the_mean_size": 0.3, "mean_absolute_difference_in_changes_between_members_as_percent_of_their_mean_size": 4.5}, "LDA against r²SCAN+rVV10": {"on_each_member's_sign": {"agree": 3, "disagree": 0}, "on_each_pair's_order": {"agree": 3, "disagree": 0}, "mean_difference": 2.33, "mean_absolute_difference_as_percent_of_the_mean_size": 1.8, "mean_absolute_difference_in_changes_between_members_as_percent_of_their_mean_size": 4.5}}}]}